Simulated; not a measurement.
{"formula": "La2AuSb", "space_group": "Cmcm", "property": "electric field gradients and quadrupole couplings", "method": {"name": "r²SCAN+rVV10", "program": "dft", "known_error": "These runs use's own PAW data, which differ from the ground state's."}, "notes": ["The gradients are for atoms at rest. Vzz is the tensor's principal value of largest size. A coupling is the size of eQVzz/h, for the isotope's tabulated quadrupole moment Q (Stone, IAEA, INDC(NDS)-0833, 2021). A site's number counts its element's sites in the structure's order.", "Spin–orbit coupling is left out, which can move the gradients at and beside Au and Sb. In our tests it moved some heavy elements' by next to nothing, and Bi's in Bi₂Se₃ by over half."], "caution": "Some of these results are doubtful; see the notes after them.", "structure": {"cell": {"a": 4.29, "b": 24.54, "c": 4.739}, "sites": [["La", "4c", 0, 0.059, 0.25], ["La", "4c", 0, 0.3187, 0.25], ["Au", "4c", 0, 0.4594, 0.25], ["Sb", "4c", 0, 0.1871, 0.25]], "relaxed_in": "r²SCAN+rVV10", "starting_structure": "a calculated one from the Alexandria database"}, "values": {"sites": {"La1": {"Vzz_1e21_V_per_m2": 1.69, "asymmetry": 0.77, "isotope": "139La", "quadrupole_coupling_size_MHz": 8.44, "highest_NQR_line_MHz": 1.69}, "La2": {"Vzz_1e21_V_per_m2": 5.97, "asymmetry": 0.12, "isotope": "139La", "quadrupole_coupling_size_MHz": 29.8, "highest_NQR_line_MHz": 6.37}, "Au": {"Vzz_1e21_V_per_m2": 19.3, "asymmetry": 0.19, "Vzz_axis": "along a", "isotope": "197Au", "quadrupole_coupling_size_MHz": 256, "highest_NQR_line_MHz": 129}, "Sb": {"Vzz_1e21_V_per_m2": 1.29, "asymmetry": 0.36, "isotope": "121Sb", "quadrupole_coupling_size_MHz": 17.0, "highest_NQR_line_MHz": 4.98}}}, "ground_state": {"method": "r²SCAN+rVV10", "program": "dft", "energy_above_hull_meV_per_atom": 97, "magnetic_order": "none"}, "notes_on_the_results": {"notes": ["By Löwdin's projections in the DFT code, Au's d orbitals hold 9.60 electrons, and dxy + dx²−y² − (dxz + dyz)/2 − dz² is +0.02, with z along the axis of Vzz. These counts move charge from anions to cations, so they compare only between sites with like neighbours, and to about 0.03 electron. A positive imbalance makes Vzz more positive, but uneven p orbitals, which aren't counted, often outweigh it.", "The gradient at Au is less sure than the known error says. Those of linear gold(I) were 11 to 38% too small, and those of square-planar gold(III) up to 1.9 mm/s off, most of all where the measured one is near zero.", "At La1, La2 and Sb, a coarser mesh of k-points may change the gradient by up to a quarter, or by 0.04 × 10²¹ V/m² where it is small."]}, "run_times": {"this_property": ["r²SCAN+rVV10 single point with electric field gradients (8 atoms, 1,600 k-points): 4.6 min on 4 vCPUs (Intel Xeon).", "r²SCAN+rVV10 single point with electric field gradients on a coarser k-mesh as a check (8 atoms, 800 k-points): 2.9 min on 4 vCPUs (Intel Xeon).", "r²SCAN+rVV10 single point (8 atoms, 432 k-points): 16 s on 16 vCPUs (AMD EPYC).", "Together these used 34 vCPU-minutes."]}}